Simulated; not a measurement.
{"formula": "NaLiB4O7", "space_group": "Fdd2", "property": "elastic stiffness", "method": {"name": "r²SCAN, from the stresses under strains of about 1% with the atoms relaxed, at 0 K", "program": "dft", "known_error": "In our tests of r²SCAN on semiconductors and insulators without moments, the bulk modulus was typically 6% from the measured one (167 crystals), and the shear modulus 4%, mostly too high (57)."}, "notes": ["The constants are the independent ones, in Voigt's notation, with x along a and y in the plane of a and b.", "The first three moduli are a polycrystal's, as Hill's means of Reuss's and Voigt's bounds, and they give the sound speeds and the Debye temperature. The hydrostatic bulk modulus is a single crystal's, in the limit of zero pressure. The minimum conductivity is Cahill's estimate of what vibrations alone would carry in the same solid fully disordered, at high temperature, and isn't the crystal's.", "An elastically stable crystal can still have unstable vibrations.", "The remaining notes are on the crystal's structure and ground state.", "The gap in r²SCAN is typically 20 to 30% too narrow, by our tests."], "values": {"bulk_modulus_GPa": 66.6, "shear_modulus_GPa": 46.0, "young_modulus_GPa": 112, "poisson_ratio": 0.22, "elastically_stable": true, "elastic_constants_GPa": {"C11": 139, "C12": 32.5, "C13": 37.2, "C22": 144, "C23": 61.4, "C33": 76.7, "C44": 66.6, "C55": 49.4, "C66": 62.2}, "density_g_per_cm3": 2.57, "hydrostatic_bulk_modulus_GPa": 64.0, "bulk_modulus_bounds_GPa": [64.0, 69.1], "shear_modulus_bounds_GPa": [41.1, 50.9], "universal_anisotropy_index": 1.3, "bulk_over_shear_modulus": 1.45, "young_moduli_along_x_y_z_GPa": [121, 95.2, 46.4], "linear_compressibilities_along_x_y_z_per_TPa": [4.22, 1.97, 9.41], "longitudinal_sound_speed_km_per_s": 7.05, "transverse_sound_speed_km_per_s": 4.23, "mean_sound_speed_km_per_s": 4.68, "debye_temperature_K": 665, "minimum_lattice_thermal_conductivity_W_per_m_K": 2.0}, "measured": ["Measured: density 2.563 g/cm³ (calculated from X-ray cell, X-ray diffraction)."], "structure": {"cell": {"a": 13.223, "b": 14.228, "c": 10.164}, "sites": [["Na", "16b", 0.098, 0.2397, 0], ["Li", "16b", 0.0021, 0.3688, 0.753], ["B", "16b", 0.0349, 0.4235, 0.4691], ["B", "16b", 0.0445, 0.1204, 0.5681], ["B", "16b", 0.0873, 0.4741, 0.9506], ["B", "16b", 0.1226, 0.2939, 0.3366], ["O", "8a", 0, 0, 0.3668], ["O", "8a", 0, 0, 0.8852], ["O", "16b", 0.0394, 0.095, 0.0755], ["O", "16b", 0.0438, 0.3343, 0.3998], ["O", "16b", 0.0553, 0.3941, 0.0369], ["O", "16b", 0.0716, 0.2012, 0.6288], ["O", "16b", 0.1168, 0.0549, 0.5364], ["O", "16b", 0.1179, 0.2046, 0.2847]], "relaxed_in": "r²SCAN", "starting_structure": "a calculated one from the Materials Project"}, "ground_state": {"method": "r²SCAN", "program": "dft", "energy_above_hull_meV_per_atom": 0, "magnetic_order": "none"}, "run_times": {"this_property": ["r²SCAN relaxation in a fixed cell for the elastic constants, 7 runs (52 atoms, 36 k-points): from 19 s (3 steps) to 53 s (6 steps) on 16 vCPUs, summing to 4.9 min."]}}